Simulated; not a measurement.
{"formula": "CdSb2O6", "space_group": "P-31m", "property": "lattice thermal conductivity", "of": {"temperature_K": 600}, "method": {"name": "the phonons' Boltzmann equation with three-phonon, four-phonon and isotope scattering, and wave-like tunnelling between branches, on forces from r²SCAN", "program": "The DFT code, phono3py 4.13 and FourPhonon 1.3, with our own scripts for the force constants", "known_error": "In our test of r²SCAN near 300 K on 44 crystals that are bonded in three dimensions, it lay typically 13% above single crystals' measured values and 50% above polycrystals', and one in ten was off by a factor of 2."}, "notes": ["The crystal is taken as perfectly ordered, and any mixing of its elements on one kind of site, as in a solid solution, would usually lower the conductivity, and greatly if their masses differ widely.", "The conductivity is a mean over directions, for the perfect lattice as it is at 0 K, whether or not that survives to this temperature.", "The force constants were fitted to the forces in 100 randomly displaced supercells, with Born charges found by perturbation theory with r²SCAN.", "The strongest bonds set the cubic forces' share, which says little of a loosely held atom.", "The carriers' medians are weighted by the heat that each mode carries, and that of the free path needn't be the product of the other two. These medians follow whichever modes still carry the heat, so more scattering can raise them.", "Branches are counted from the lowest at each wavevector.", "The phonons' mesh has 1,331 wavevectors, and a listed mode's share of the heat is that of all its equivalent wavevectors together. The modes nearest Γ also stand for the longer waves that the mesh misses, so their shares, and those of the lowest frequencies, depend on the mesh.", "Tunnelling between branches is in the conductivity, and is left out of the shares of the heat and of the medians.", "Wavevectors q are in the reciprocal axes of the conventional cell.", "The values leave out spin–orbit coupling.", "The remaining notes are on the crystal's structure and ground state.", "The gap of an oxide of Zn, Cd, In or tetravalent Sn in r²SCAN is often half the real one."], "values": {"conductivity_W_per_m_K": 4.6, "conductivity_by_axis_W_per_m_K": {"a": 5.5, "b": 5.5, "c": 2.8}, "isotopically_pure_conductivity_W_per_m_K": 4.6, "conductivity_in_100_nm_grains_W_per_m_K": 3.6, "conductivity_by_axis_within_one_100_nm_grain_W_per_m_K": {"a": 4.3, "b": 4.3, "c": 2.3}, "frequency_below_which_heat_is_carried_in_100_nm_grains_cm-1": {"50%": 83, "90%": 318}, "percent_of_heat_by_the_lowest_three_branches_in_100_nm_grains": 65, "lattice_thermal_diffusivity_mm2_per_s": 1.5, "isochoric_heat_capacity_MJ_per_m3_K": 2.96, "heat_carriers": {"median_free_path_nm": 16, "median_speed_km_per_s": 2.7, "median_lifetime_ps": 6.2, "percent_of_heat_capacity_that_carries_half_the_heat": 1.6}, "frequency_below_which_heat_is_carried_cm-1": {"50%": 74, "90%": 301}, "percent_of_heat_by_frequency_cm-1": {"0 to 50": 31, "50 to 100": 38, "100 to 150": 8, "150 to 200": 7, "200 to 250": 2, "250 to 300": 4, "300 to 350": 4, "350 to 400": 1, "over 400": 5}, "percent_of_heat_by_branch": {"1": 17, "2": 26, "3": 29, "4": 1, "5": 1, "6": 1, "7 to 27": 24}, "modes_that_carry_the_most_heat": [{"branch": 3, "at": "q = (1/11, 0, 0)", "equivalent_wavevectors": 6, "frequency_cm-1": 44, "speed_km_per_s": 6.5, "lifetime_ps": 28, "percent_of_heat": 7.8}, {"branch": 3, "at": "q = (1/11, 0, 1/11)", "equivalent_wavevectors": 12, "frequency_cm-1": 50, "speed_km_per_s": 5.8, "lifetime_ps": 12, "percent_of_heat": 4.9}, {"branch": 2, "at": "q = (1/11, 0, 1/11)", "equivalent_wavevectors": 12, "frequency_cm-1": 27, "speed_km_per_s": 2.9, "lifetime_ps": 29, "percent_of_heat": 2.8}, {"branch": 2, "at": "q = (1/11, 0, 0)", "equivalent_wavevectors": 6, "frequency_cm-1": 22, "speed_km_per_s": 3.2, "lifetime_ps": 27, "percent_of_heat": 1.9}, {"branch": 3, "at": "q = (1/11, 1/11, 0)", "equivalent_wavevectors": 6, "frequency_cm-1": 74, "speed_km_per_s": 6.1, "lifetime_ps": 9.7, "percent_of_heat": 1.8}, {"branch": 2, "at": "q = (2/11, −1/11, 1/11)", "equivalent_wavevectors": 6, "frequency_cm-1": 39, "speed_km_per_s": 3.0, "lifetime_ps": 38, "percent_of_heat": 1.6}, {"branch": 3, "at": "q = (2/11, 0, 1/11)", "equivalent_wavevectors": 12, "frequency_cm-1": 87, "speed_km_per_s": 5.5, "lifetime_ps": 5.1, "percent_of_heat": 1.4}, {"branch": 3, "at": "q = (1/11, 0, 2/11)", "equivalent_wavevectors": 12, "frequency_cm-1": 66, "speed_km_per_s": 4.5, "lifetime_ps": 7.1, "percent_of_heat": 1.3}], "heat_capacity_weighted_anharmonic_linewidth_percent_of_frequency": 2.4, "cubic_forces_at_classical_thermal_displacements_percent_of_harmonic": 18, "four_phonon_percent_of_heat_carrying_phonons_scattering": 14, "tunnelling_percent_of_conductivity": 7}, "structure": {"cell": {"a": 5.26, "c": 4.827}, "sites": [["Cd", "1a", 0, 0, 0], ["Sb", "2d", "1/3", "2/3", 0.5], ["O", "6k", 0.3657, 0, 0.2764]], "relaxed_in": "r²SCAN", "starting_structure": "a calculated one from the Materials Project"}, "ground_state": {"method": "r²SCAN", "program": "dft", "energy_above_hull_meV_per_atom": 0, "magnetic_order": "none"}, "notes_on_the_results": {"notes": ["The conductivity would be 16% higher without four-phonon scattering, and 1% higher in the relaxation-time approximation.", "Our own correction for the longest sound waves, which phono3py's mesh samples poorly, gives 9% of the conductivity.", "The grains' walls are taken to scatter every phonon. The conductivity in grains includes 0.33 W/(m K) of tunnelling, which was calculated again with the walls' scattering added to the modes' widths. The values by axis within one grain include tunnelling.", "Tunnelling isn't calculated again for the mean values without four-phonon scattering and with one isotope of each element, but is held at 0.33 W/(m K).", "By the fitted force constants, the lowest optical mode at Γ is 120 cm⁻¹, moving the atoms mostly along c, with 69% of its kinetic energy on Cd, 20% on O and 11% on Sb; and the lowest mode of the waves that double the cell, at L, is 66 cm⁻¹, with 59% of its kinetic energy on Cd and 33% on Sb. A mode can be low because its atoms are heavy, so these shares needn't show which atom is held most loosely.", "A separate calculation of its harmonic spectrum, by frozen waves, found no imaginary mode at its own wavevectors."]}, "run_times": {"this_property": ["Drawing of randomly displaced supercells: 1 s on 4 vCPUs (AMD EPYC).", "r²SCAN single point, 90 runs: from 8 s (27 atoms, 9 k-points) to 22 s (27 atoms, 24 k-points) on 4 vCPUs (AMD EPYC), summing to 22 min.", "r²SCAN single point, 14 runs (45 atoms, 12 k-points): 8 to 13 s each on 16 vCPUs (AMD EPYC), summing to 2.3 min.", "r²SCAN DFPT permittivity and Born charges with their ground state (9 atoms, 150 k-points, further k-points of its own for the field's response): 13 s on 16 vCPUs (AMD EPYC).", "phono3py and FourPhonon, phonon Boltzmann transport with three-phonon scattering and randomly sampled four-phonon processes, after a fit of force constants to given forces (9 atoms, 1,331 three-phonon q-points): 4.3 min on 16 vCPUs (AMD EPYC).", "Together these used 3.3 vCPU-hours."]}}